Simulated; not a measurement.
{"formula": "ScPuO3", "space_group": "Pnma", "property": "band gap", "method": {"name": "HSE06, without phonons or spin–orbit coupling", "program": "dft", "known_error": "We have no test on such magnets, and in our tests on four magnetic dioxides of actinides HSE06 missed the measured gap by 0.3 eV on average."}, "notes": ["Spin–orbit coupling, which is left out, splits a partly filled f shell, and may change this gap markedly.", "Coordinates of k are in the reciprocal axes of the conventional cell.", "The remaining notes are on the crystal's structure and ground state.", "A partly filled 5f shell has several states in r²SCAN, and a calculation can end in one that is up to 0.1 eV per atom above the lowest, with another gap and another ranking of the magnetic orders.", "r²SCAN puts the filled 5f levels of plutonium too high and the empty ones too low, so the real gap may be much wider than r²SCAN's, as it was by 1.5 to 2 eV in our tests of three dioxides.", "r²SCAN can choose the wrong magnetic order, or give one to a crystal that really has none."], "caution": "The crystal's structure or ground state is in some doubt; see the notes after the results.", "structure": {"cell": {"a": 5.786, "b": 7.945, "c": 5.606}, "sites": [["Sc", "4a", 0, 0, 0], ["Pu", "4c", 0.0495, 0.25, 0.4918], ["O", "4c", 0.4616, 0.25, 0.6048], ["O", "8d", 0.1903, 0.551, 0.6891]], "relaxed_in": "r²SCAN", "starting_structure": "a calculated one from the Open Quantum Materials Database"}, "values": {"band_gap_eV": 2.96, "gap_type": "direct", "valence_top_at": "Γ", "conduction_bottom_at": "Γ", "least_direct_gap_eV": 2.96, "band_gap_with_spin_orbit_eV": null}, "ground_state": {"method": "r²SCAN", "program": "dft", "energy_above_hull_meV_per_atom": 10, "band_gap_eV": 0.52, "band_gap_with_spin_orbit_eV": 0.43, "magnetic_order": "ferromagnetic", "kind_of_order_is_decided_in_this_method": false}, "notes_on_the_results": {"notes": ["Both edges belong to the majority spin.", "The valence bands are as high at a point near k = (0, 0, 0.29), to within 0.01 eV.", "HSE06 with spin–orbit coupling isn't set up here for magnets. The change that the coupling makes in r²SCAN would leave a gap of 2.87 eV, but what it does to this partly filled shell there needn't hold in HSE06.", "The remaining notes are on the crystal's structure and ground state.", "The ground state's moments on plutonium are the spins alone, without the orbital moments that spin–orbit coupling brings. The real moments on plutonium, and their order, may be quite different, or they may vanish.", "The magnetic order is undecided, since the lowest states are too close to rank with confidence.", "The gap depends on the order: in r²SCAN and on the same k-points, another state, with opposed spins and no net moment, has a gap that is 0.20 eV wider."]}, "run_times": {"this_property": ["HSE06 single point with band energies, 2 runs (20 atoms, 36 k-points, bands at 7 k-points, spin-polarised): 10 to 14 min each on 16 vCPUs (Intel Xeon).", "PBEsol+U single point, 2 runs (20 atoms, 12 k-points, spin-polarised): 12 to 18 s each on 4 vCPUs (Intel Xeon).", "PBEsol+U search for the lowest filling of the orbitals (20 atoms, 12 k-points, spin-polarised, light settings): 1.8 min on 4 vCPUs (Intel Xeon).", "Together these used 6.6 vCPU-hours."]}}